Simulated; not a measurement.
{"material": "amorphous SiO₂/largely crystalline HfO₂ with an oxide layer of 75% Al and 25% B", "family": "dipole layers between amorphous silica and largely crystalline hafnia", "design": {"dopant": "Al", "codopant": "B", "share": 25}, "added_cations_1e14_per_cm2": {"Al": 5.44, "B": 1.81}, "method": "Learned potentials made this structure. NEP89 quenched the two films, and PET-MAD relaxed them, and then, with every mass set to 25 u, melted the middle of the stack at 5000 K, held it at 3200 K for 4.5 ps, cooled it to 1400 K in 9 ps and then to 100 K, and relaxed it. r²SCAN at 500 eV (PAW, Γ point, dipole correction) then relaxed it for up to 12 steps, towards 0.12 eV/Å. Atoms tagged 0 stayed where the potentials put them, and those tagged 2 moved as one body. The undoped stacks' and crystalline oxides' values were calculated beforehand in the DFT code, with the same PAW files. A threshold shift is the vacuum step of a blank, which is the same stack with a layer of HfO₂, less this stack's.", "check_against_measurements": "This method missed its check: for six elements, differences between mean shifts were 0.32 V off, where 0.25 was allowed and predicting no change gives 0.44. That supports a large change's direction, and not its size. The other quantities are unchecked. Measured with Al alone, in other stacks: +40 mV for each 10¹⁴/cm² (Suarez-Segovia et al., IEEE Electron Device Letters), and +0.12 V for 0.56 nm of its oxide (Zheng et al., IEEE Transactions on Electron Devices, 2022). No measured shift was compared for B.", "limits": "There is no silicon channel, gate metal or fixed charge, and the layer was put at the interface by hand. The potentials have no explicit long-range electrostatics. PET-MAD's energies favour large dipoles more than r²SCAN's do, so it probably exaggerates differences between layers. The slab's free faces can set its gap. The melt's height is fixed by an assumed volume for each oxide, which the added thickness mostly repeats.", "note": "This is one small glass. Its step scatters from glass to glass by 0.6 to 1.2 V, depending on the layer, so only the mean of many is a prediction. A state's shares are as the DFT code divides it among the atoms, and another division would give other shares.", "zero_of_the_shifts": "The blank only adds HfO₂ to HfO₂, which should shift nothing, yet its vacuum step lies 0.26 ± 0.05 V from that of the stack with no layer, for an unknown cause. So the zero of these shifts is unsure by about that much, and those from the blank were mostly more negative than the measured ones.", "threshold_shift_of_all_cells_V": {"mean": 0.13, "standard_error": 0.077, "cells": 128, "mean_from_the_stack_with_no_layer": 0.394}, "r2SCAN": {"vacuum_step_hafnia_less_silica_eV": -2.145, "slab_gap_eV": 3.681, "highest_filled_state_shares": {"O": 0.94, "Si": 0.02, "Hf": 0.0, "Al": 0.02, "B": 0.02}, "lowest_empty_state_shares": {"O": 0.41, "Si": 0.0, "Hf": 0.59, "Al": 0.0, "B": 0.0}, "threshold_shift_V": 0.222, "largest_force_left_eV_per_angstrom": 0.09, "dopants": {"Al": {"effective_coordination_number": 4.18, "oxygen_bond_angstrom": 1.795, "share_of_its_oxygens_on_Si": 0.42, "share_of_its_oxygens_on_Hf": 0.58}, "B": {"effective_coordination_number": 2.98, "oxygen_bond_angstrom": 1.366, "share_of_its_oxygens_on_Si": 0.33, "share_of_its_oxygens_on_Hf": 0.5}}, "Si_O_Si_bridges": 41, "oxygens_on_one_Si": 14, "O_O_bonds": 0}, "structure_from_the_learned_potentials": {"cell_angstrom": [10.5, 10.5, 28.0], "elements": "O O O O O Si O Si O O O O Si O Si O Si O Si O O O O Si O Si Si Si O Si O O O Si O Si Si O Si Si O O Si O O Si O Si O O O O O O O Si Si O O O O Si O O O O O O Si O O Si O O O O Hf O Hf Hf Hf Hf O O O O O O O Hf O O O O O O Hf O Hf Hf O O O O O O Hf O O O O Hf O Hf O O O Hf O Hf O O O O Hf O O O O O Hf Hf Hf O O Hf Hf O O Hf O Hf Hf Hf Al Al O O O Al Al O O O O B O O O Al Al O O B", "tags": "11101000101010011001111111101001000111111101001000110011101000000100001011211122222121222121112122121111212211212121222222112212221211111211211211111111111111111111", "positions_angstrom": [[3.775, 2.169, 9.516], [2.606, 7.809, 9.823], [6.953, 4.403, 14.16], [7.817, 4.798, 7.81], [0.548, 4.473, 11.724], [1.522, 1.25, 6.059], [5.402, 3.393, 7.553], [4.64, 0.647, 6.19], [4.961, 0.192, 13.544], [2.52, 8.545, 5.239], [4.131, 4.622, 9.623], [1.077, 5.396, 6.54], [4.232, 0.646, 9.26], [9.558, 6.74, 7.771], [8.636, 4.002, 6.654], [9.61, 1.056, 9.316], [3.633, 7.527, 11.079], [3.071, 0.876, 5.945], [10.462, 2.067, 8.413], [5.057, 7.338, 10.353], [3.726, 8.777, 12.132], [7.463, 6.754, 9.416], [5.3, 3.147, 11.585], [9.848, 5.538, 11.437], [8.543, 0.628, 11.699], [10.411, 8.444, 12.026], [4.03, 10.378, 12.256], [1.106, 8.886, 5.957], [8.968, 5.494, 12.801], [4.436, 5.568, 5.558], [0.708, 10.421, 5.496], [0.815, 3.087, 9.414], [4.964, 9.688, 5.557], [10.241, 6.297, 6.352], [1.336, 2.779, 5.454], [5.598, 0.764, 14.942], [6.568, 6.912, 10.766], [7.27, 8.085, 11.616], [4.097, 3.306, 10.588], [9.902, 0.616, 10.867], [3.132, 6.364, 12.158], [9.288, 5.033, 9.995], [2.011, 4.146, 6.086], [0.117, 9.67, 10.963], [1.316, 8.785, 7.583], [4.153, 4.334, 8.038], [2.675, 3.427, 11.508], [5.995, 3.208, 6.029], [0.04, 7.7, 5.574], [4.352, 5.691, 7.179], [10.259, 7.062, 11.174], [1.107, 8.258, 13.038], [7.597, 3.036, 5.923], [9.241, 5.176, 5.684], [2.915, 10.263, 9.026], [1.058, 3.129, 10.988], [8.591, 4.322, 13.868], [9.753, 3.099, 7.395], [0.042, 0.985, 14.236], [5.626, 4.54, 5.164], [3.855, 8.33, 7.478], [4.02, 8.399, 5.848], [4.667, 7.1, 5.112], [5.421, 1.825, 5.425], [1.115, 1.322, 7.604], [4.751, 0.224, 10.772], [2.792, 3.655, 7.439], [5.012, 0.698, 7.775], [2.661, 8.774, 8.5], [3.067, 4.83, 5.044], [7.05, 8.343, 13.976], [8.626, 5.834, 8.74], [2.671, 0.659, 12.628], [5.645, 1.653, 19.209], [2.282, 2.047, 22.954], [2.372, 1.666, 19.337], [4.151, 5.608, 18.009], [5.936, 5.62, 16.789], [7.532, 8.444, 22.528], [2.28, 5.858, 21.432], [0.532, 8.445, 22.53], [0.532, 3.194, 22.53], [7.532, 6.971, 21.14], [5.959, 8.109, 19.084], [0.531, 9.696, 20.945], [3.527, 4.912, 16.19], [0.532, 1.723, 21.14], [5.783, 7.299, 22.954], [0.532, 4.446, 20.947], [5.478, 4.01, 15.733], [9.28, 9.738, 22.901], [9.397, 4.437, 15.279], [1.99, 8.654, 18.913], [8.736, 10.179, 15.303], [9.281, 2.047, 22.953], [8.227, 4.92, 18.407], [4.032, 8.444, 22.531], [7.531, 1.722, 21.139], [4.154, 8.753, 19.06], [5.781, 5.858, 21.432], [9.095, 8.767, 12.924], [5.995, 10.045, 15.894], [7.142, 3.076, 17.016], [0.47, 4.491, 17.375], [2.281, 7.298, 22.956], [7.771, 7.876, 16.772], [5.78, 0.609, 21.429], [9.281, 7.297, 22.955], [3.687, 7.465, 17.602], [0.333, 9.242, 16.986], [4.029, 4.444, 20.948], [0.027, 8.891, 18.979], [7.531, 9.695, 20.944], [1.732, 4.225, 15.787], [4.029, 9.694, 20.946], [3.854, 10.167, 17.701], [2.279, 9.739, 22.904], [2.281, 0.609, 21.43], [0.532, 6.972, 21.141], [9.282, 0.609, 21.428], [5.781, 2.048, 22.954], [5.781, 4.49, 22.906], [4.714, 1.887, 15.843], [9.604, 0.295, 19.124], [7.531, 3.194, 22.53], [4.032, 1.722, 21.141], [9.792, 2.676, 18.924], [4.031, 6.97, 21.144], [7.529, 4.445, 20.947], [2.278, 4.489, 22.907], [6.528, 3.524, 18.925], [9.282, 5.858, 21.431], [7.408, 6.897, 18.332], [0.439, 1.746, 11.517], [1.888, 0.22, 15.599], [2.391, 9.029, 16.613], [3.938, 1.691, 17.929], [9.281, 4.487, 22.903], [4.778, 3.584, 17.902], [8.594, 1.015, 13.627], [5.782, 9.74, 22.903], [1.356, 3.447, 18.973], [9.078, 3.713, 17.114], [4.032, 3.193, 22.531], [1.797, 1.177, 14.042], [2.802, 4.396, 13.145], [2.774, 7.937, 15.115], [5.791, 5.484, 19.336], [4.478, 4.364, 13.802], [2.3, 7.181, 13.631], [10.393, 0.109, 15.831], [2.074, 2.97, 14.214], [6.864, 1.628, 14.415], [9.93, 1.482, 16.99], [1.82, 5.508, 14.147], [7.766, 8.351, 12.859], [2.443, 5.162, 19.167], [6.45, 5.591, 11.65], [2.31, 2.828, 17.209], [7.392, 9.035, 15.551], [5.861, 4.392, 12.691], [9.233, 7.438, 19.17], [8.901, 2.922, 13.202], [9.788, 1.402, 18.354]]}, "structure_after_r2SCAN": {"cell_angstrom": [10.5, 10.5, 28.0], "elements": "O O O O O Si O Si O O O O Si O Si O Si O Si O O O O Si O Si Si Si O Si O O O Si O Si Si O Si Si O O Si O O Si O Si O O O O O O O Si Si O O O O Si O O O O O O Si O O Si O O O O Hf O Hf Hf Hf Hf O O O O O O O Hf O O O O O O Hf O Hf Hf O O O O O O Hf O O O O Hf O Hf O O O Hf O Hf O O O O Hf O O O O O Hf Hf Hf O O Hf Hf O O Hf O Hf Hf Hf Al Al O O O Al Al O O O O B O O O Al Al O O B", "tags": "11101000101010011001111111101001000111111101001000110011101000000100001011211122222121222121112122121111212211212121222222112212221211111211211211111111111111111111", "positions_angstrom": [[3.777, 2.15, 9.516], [2.609, 7.808, 9.814], [7.042, 4.562, 14.025], [7.817, 4.798, 7.81], [0.624, 4.527, 11.673], [1.522, 1.25, 6.059], [5.402, 3.393, 7.553], [4.64, 0.647, 6.19], [4.993, 0.257, 13.492], [2.52, 8.545, 5.239], [4.164, 4.625, 9.617], [1.077, 5.396, 6.54], [4.249, 0.636, 9.241], [9.558, 6.74, 7.771], [8.636, 4.002, 6.654], [9.583, 1.085, 9.307], [3.682, 7.557, 11.021], [3.071, 0.876, 5.945], [10.462, 2.067, 8.413], [5.086, 7.397, 10.271], [3.782, 8.783, 12.114], [7.49, 6.81, 9.345], [5.375, 3.148, 11.52], [9.947, 5.608, 11.342], [8.593, 0.59, 11.68], [10.5, 8.45, 11.891], [4.088, 10.402, 12.199], [1.106, 8.886, 5.957], [9.068, 5.692, 12.7], [4.436, 5.568, 5.558], [0.708, 10.421, 5.496], [0.827, 3.113, 9.38], [4.964, 9.688, 5.557], [10.241, 6.297, 6.352], [1.336, 2.779, 5.454], [5.663, 0.905, 14.834], [6.601, 6.983, 10.681], [7.293, 8.176, 11.496], [4.142, 3.295, 10.557], [9.944, 0.632, 10.828], [3.199, 6.376, 12.084], [9.294, 5.034, 9.98], [2.011, 4.146, 6.086], [0.176, 9.702, 10.86], [1.316, 8.785, 7.583], [4.153, 4.334, 8.038], [2.721, 3.468, 11.448], [5.995, 3.208, 6.029], [0.04, 7.7, 5.574], [4.352, 5.691, 7.179], [10.424, 7.092, 10.992], [1.206, 8.333, 12.899], [7.597, 3.036, 5.923], [9.241, 5.176, 5.684], [2.922, 10.258, 9.041], [1.105, 3.164, 10.942], [8.66, 4.479, 13.691], [9.753, 3.099, 7.395], [0.101, 1.227, 14.096], [5.626, 4.54, 5.164], [3.855, 8.33, 7.478], [4.02, 8.399, 5.848], [4.667, 7.1, 5.112], [5.421, 1.825, 5.425], [1.115, 1.322, 7.604], [4.826, 0.202, 10.724], [2.792, 3.655, 7.439], [5.012, 0.698, 7.775], [2.661, 8.774, 8.5], [3.067, 4.83, 5.044], [7.08, 8.539, 13.826], [8.626, 5.834, 8.74], [2.733, 0.713, 12.501], [5.798, 1.81, 19.02], [2.424, 2.309, 22.711], [2.475, 1.826, 19.148], [4.248, 5.771, 17.821], [6.049, 5.776, 16.586], [7.674, 8.707, 22.284], [2.422, 6.12, 21.188], [0.673, 8.708, 22.286], [0.674, 3.456, 22.286], [7.674, 7.234, 20.896], [6.142, 8.338, 18.858], [0.673, 9.958, 20.702], [3.62, 5.055, 16.036], [0.674, 1.985, 20.896], [5.924, 7.562, 22.71], [0.674, 4.708, 20.703], [5.573, 4.166, 15.568], [9.421, 10.001, 22.657], [9.53, 4.486, 15.062], [2.098, 8.821, 18.698], [8.828, 10.347, 15.111], [9.422, 2.309, 22.71], [8.334, 5.072, 18.179], [4.174, 8.706, 22.287], [7.672, 1.984, 20.896], [4.333, 8.935, 18.855], [5.923, 6.12, 21.188], [9.19, 8.65, 12.807], [6.137, 10.23, 15.801], [7.251, 3.211, 16.835], [0.559, 4.644, 17.199], [2.423, 7.56, 22.712], [7.94, 8.022, 16.561], [5.922, 0.871, 21.185], [9.423, 7.56, 22.711], [3.837, 7.644, 17.442], [0.403, 9.402, 16.806], [4.171, 4.706, 20.705], [0.144, 9.038, 18.782], [7.673, 9.957, 20.7], [1.826, 4.346, 15.621], [4.171, 9.956, 20.703], [3.952, 10.355, 17.518], [2.421, 10.002, 22.66], [2.422, 0.871, 21.186], [0.674, 7.235, 20.897], [9.423, 0.872, 21.185], [5.923, 2.311, 22.711], [5.922, 4.752, 22.662], [4.772, 2.027, 15.715], [9.714, 0.456, 18.912], [7.673, 3.456, 22.286], [4.173, 1.984, 20.897], [9.869, 2.831, 18.737], [4.173, 7.233, 20.9], [7.671, 4.707, 20.703], [2.42, 4.751, 22.663], [6.67, 3.712, 18.731], [9.424, 6.121, 21.187], [7.535, 7.049, 18.11], [0.472, 1.779, 11.47], [1.948, 0.363, 15.416], [2.475, 9.203, 16.476], [4.06, 1.868, 17.771], [9.423, 4.75, 22.659], [4.912, 3.754, 17.744], [8.639, 1.235, 13.514], [5.924, 10.002, 22.659], [1.446, 3.632, 18.781], [9.184, 3.841, 16.909], [4.173, 3.456, 22.287], [1.864, 1.338, 13.878], [2.872, 4.598, 12.983], [2.872, 8.078, 15.011], [5.929, 5.707, 19.108], [4.549, 4.487, 13.658], [2.408, 7.315, 13.542], [10.486, 0.27, 15.646], [2.163, 3.112, 14.053], [6.875, 1.815, 14.259], [10.025, 1.651, 16.791], [1.89, 5.664, 14.051], [7.827, 8.426, 12.73], [2.539, 5.349, 18.949], [6.505, 5.645, 11.536], [2.425, 2.994, 17.058], [7.496, 9.2, 15.384], [5.938, 4.438, 12.568], [9.379, 7.539, 18.985], [8.88, 3.109, 12.916], [9.881, 1.563, 18.152]]}, "run_times": ["melt and quench of 2 cells with the learned potential PET-MAD, 64 runs (164 atoms): 2,180 to 7,327 s each on 4 vCPUs (AMD EPYC, Intel Xeon).", "r²SCAN relaxation, 128 runs (164 atoms): 112 to 1,046 s each on 16 vCPUs (AMD EPYC, Intel Xeon).", "HSE06 single point, 4 runs (164 atoms): 366 to 703 s each on 16 vCPUs (AMD EPYC)."]}